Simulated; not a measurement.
{"material": "P-3m1 PtSe₂(0001) on Pm-3m VIr₃(100)", "family": "joints between two conductors", "design": {"substrate": "VIr3", "film": "PtSe2", "fit": 1}, "method": "One abrupt interface between two stoichiometric slabs in vacuum, at 0 K, with the film strained to the substrate. Indices are on the axes of each space group's standard setting. Each crystal was relaxed beforehand in r²SCAN+rVV10 in VASP. The learned potential PET-MAD ranked its faces and endings, and with D3 chose the arrangement, and but for magnetic metals and some other magnets set the film's thinning and inner displacements and each slab's far face, which DFT holds as they are. r²SCAN+rVV10 in our DFT code (PAW, 480 eV, dipole correction) relaxed up to 6 Å on each side of the interface, and the same atoms of each slab alone, for up to three pairs of endings. The values are those of the pair with the highest work of separation less the cost of its two cuts, which is the potential's less what the bare slabs gain in DFT.", "check_against_measurements": {"summary": "The works were compared with published values for 30 pairs. The 6 pairs of solid elements, whose values rest on estimated surface energies, were 0.27 J/m² off (root mean square), but the 24 of a metal on a carbide, nitride or boride, mostly measured as liquid drops and then raised by 28% (the median by which the solid metals' calculated surface energies exceed their liquids' measured surface tensions), were 1.3 J/m² too high on average, and their differences hardly beat predicting none (1.15 against 1.26 J/m²). The work functions of 41 faces, nearly all of elements, were 0.31 eV off, and 0.11 eV too low on average. Works between other compounds, and the distance, are unchecked. About a fifth of the library was added after this comparison: most of its magnets, ordered alloys and semimetals, every crystal of over 24 atoms, and those with Pr, Nd or a noble gas.", "properties": {"work of separation": {"bar": "missed, with an error in a change of 1.18 J/m², against a bar of 0.45 and 1.44 for predicting no change", "least_change_taken_as_resolved": "1.45 J/m²"}, "contact potential": {"bar": "missed, with an error in a change of 0.41 eV, against a bar of 0.30 and 0.82 for predicting no change", "least_change_taken_as_resolved": "0.45 eV"}}}, "warnings": ["Nothing tests how far the two crystals would react in time, or whether this interface could be grown. Other faces, endings or oxygen contents can give very different values."], "caution": "Some of these results are doubtful; see the notes after them.", "substrate": {"formula": "VIr3", "space_group": "Pm-3m", "lattice_lengths_A": [3.8, 3.8, 3.8], "face": "(100)", "cells_in_the_ending": 1, "outer_planes_before_relaxing": "VIr, Ir₂ at 1.9 Å", "on_the_relaxed_bare_face": "each element's outermost atom lies at a depth of 0.0 Å for Ir and 0.1 Å for V", "bare_work_function_eV": 5.24}, "film": {"formula": "PtSe2", "space_group": "P-3m1", "lattice_lengths_A": [3.73, 3.73, 5.346], "face": "(0001)", "cells_in_the_ending": 1, "outer_planes_before_relaxing": "Se, Pt at 1.3 Å, Se at 2.6 Å", "on_the_relaxed_bare_face": "each element's outermost atom lies at a depth of 0.0 Å for Se and 1.3 Å for Pt", "note": "The lattice lengths are the unstrained crystal's, and the bare levels the strained film's.", "bare_work_function_eV": 4.96}, "fit": "6 cells of PtSe₂(0001) on 5 of VIr₃(100), with [11-20] along [010], in 72.2 Å² and 134 atoms; the film is strained by +1.9% and −2.0% in the plane and +0.3% along its normal", "values": {"work_of_separation_J_per_m2": 2.35, "shortest_distance_across_A": 2.35, "contact_potential_eV": -0.28}, "standard_errors": {"contact_potential_eV": 0.17}, "definitions": {"work_of_separation_J_per_m2": "The energy to part the interface into two relaxed slabs, with the film still strained.", "shortest_distance_across_A": "The shortest distance between an atom of the substrate and one of the film.", "contact_potential_eV": "The film's work function less the substrate's, on the bare faces that join.", "standard_errors": "Rough allowances for tied endings, a field in a slab, charge in r²SCAN's bands or a semimetal's gap on the k-mesh. They aren't statistical, and leave out the method's own error."}, "search": ["the learned potential PET-MAD, with D3's dispersion, relaxed 32 placings of 2 pairs of endings, and has a work of separation of 2.48 J/m² for this one", "VIr₃ ends, before relaxing and in one cell of its face, in VIr, Ir₂ at 1.9 Å", "PtSe₂ ends, before relaxing and in one cell of its face, in Se, Pt at 1.3 Å, Se at 2.6 Å"], "other_endings": ["in the same DFT with VIr₃ ending in Ir₂, VIr at 1.9 Å, which ranks 0.32 J/m² behind: contact potential −0.24 eV and work of separation 2.02 J/m², with a bare work function of 5.19 eV for VIr₃ and Se–Ir nearest across (its joined cell's furthest atom, of Pt, moved 0.28 Å)"], "bonding": "shortest distance across 2.35 Å (Se–Ir, the film's atom first); contacts within 1.17 times their covalent radii and 0.7 Å of both atoms' shortest: Se–Ir 8.3 per nm² at 2.35–2.56 Å, Se–V 8.3 per nm² at 2.42–2.65 Å", "structure": {"cell_A": [[3.8, 0.0, 0.0], [0.0, 18.998, 0.0], [0.0, 0.0, 43.2]], "symbols": "Ir Ir V Ir Ir Ir V Ir Ir Ir V Ir Ir Ir V Ir Ir Ir V Ir Ir Ir V Ir Ir Ir V Ir Ir Ir V Ir Ir Ir V Ir Ir Ir V Ir Ir Ir V Ir Ir Ir V Ir Ir Ir V Ir Ir Ir V Ir Ir Ir V Ir Ir Ir V Ir Ir Ir V Ir Ir Ir V Ir Ir Ir V Ir Ir Ir V Ir Se Pt Se Se Pt Se Se Pt Se Se Pt Se Se Pt Se Se Pt Se Se Pt Se Se Pt Se Se Pt Se Se Pt Se Se Pt Se Se Pt Se Se Pt Se Se Pt Se Se Pt Se Se Pt Se Se Pt Se Se Pt Se", "substrate_atoms": 80, "positions_from_the_learned_potential_A": [[0.0, 1.9, 7.37], [1.91, 19.0, 7.37], [0.0, 0.0, 9.09], [1.9, 1.9, 9.15], [0.0, 1.9, 11.08], [1.9, 0.0, 11.08], [0.0, 0.0, 12.95], [1.9, 1.9, 12.95], [0.0, 1.9, 14.85], [1.9, 0.0, 14.85], [0.0, 18.99, 16.68], [1.9, 1.89, 16.75], [0.0, 1.9, 18.65], [1.9, 19.0, 18.69], [0.01, 0.03, 20.47], [1.9, 1.91, 20.53], [0.0, 5.7, 7.37], [1.91, 3.8, 7.37], [0.0, 3.8, 9.09], [1.9, 5.7, 9.15], [0.0, 5.7, 11.08], [1.9, 3.8, 11.08], [0.0, 3.8, 12.95], [1.9, 5.7, 12.95], [0.0, 5.7, 14.85], [1.9, 3.8, 14.85], [0.0, 3.79, 16.68], [1.9, 5.71, 16.76], [3.8, 5.7, 18.68], [1.9, 3.8, 18.68], [0.0, 3.81, 20.45], [1.9, 5.7, 20.52], [0.0, 9.5, 7.37], [1.91, 7.6, 7.37], [0.0, 7.6, 9.09], [1.9, 9.5, 9.15], [0.0, 9.5, 11.08], [1.9, 7.6, 11.08], [0.0, 7.6, 12.95], [1.9, 9.5, 12.95], [0.0, 9.5, 14.85], [1.9, 7.6, 14.85], [0.01, 7.6, 16.67], [1.9, 9.5, 16.77], [3.8, 9.49, 18.71], [1.9, 7.6, 18.66], [0.0, 7.57, 20.44], [1.9, 9.47, 20.56], [0.0, 13.3, 7.37], [1.91, 11.4, 7.37], [0.0, 11.4, 9.09], [1.9, 13.3, 9.15], [0.0, 13.3, 11.08], [1.9, 11.4, 11.08], [0.0, 11.4, 12.95], [1.9, 13.3, 12.95], [0.0, 13.3, 14.85], [1.9, 11.4, 14.85], [0.0, 11.4, 16.68], [1.9, 13.3, 16.76], [0.0, 13.29, 18.67], [1.9, 11.4, 18.73], [0.01, 11.4, 20.46], [1.9, 13.32, 20.57], [0.0, 17.1, 7.37], [1.91, 15.2, 7.37], [0.0, 15.2, 9.09], [1.9, 17.1, 9.15], [0.0, 17.1, 11.08], [1.9, 15.2, 11.08], [0.0, 15.2, 12.95], [1.9, 17.1, 12.95], [0.0, 17.1, 14.85], [1.9, 15.2, 14.85], [0.0, 15.2, 16.68], [1.9, 17.1, 16.76], [3.8, 17.1, 18.71], [1.9, 15.21, 18.69], [0.0, 15.18, 20.43], [1.9, 17.11, 20.55], [0.08, 15.36, 35.83], [1.98, 16.39, 34.52], [1.98, 14.25, 33.23], [0.08, 15.24, 30.53], [1.98, 16.27, 29.22], [1.98, 14.14, 27.91], [0.11, 15.16, 25.44], [1.98, 16.11, 24.1], [1.97, 13.91, 22.89], [1.98, 12.19, 35.83], [0.08, 13.22, 34.52], [0.08, 11.08, 33.23], [1.98, 12.07, 30.53], [0.08, 13.11, 29.22], [0.08, 10.97, 27.91], [1.97, 11.99, 25.58], [0.07, 12.97, 24.27], [0.06, 10.92, 22.84], [0.08, 9.02, 35.83], [1.98, 10.05, 34.52], [1.98, 7.92, 33.23], [0.08, 8.91, 30.53], [1.98, 9.94, 29.22], [1.98, 7.81, 27.91], [0.06, 8.76, 25.25], [1.96, 9.85, 24.05], [1.9, 7.58, 22.26], [1.98, 5.86, 35.83], [0.08, 6.89, 34.52], [0.08, 4.75, 33.23], [1.98, 5.74, 30.53], [0.08, 6.77, 29.22], [0.08, 4.64, 27.91], [2.02, 5.69, 25.36], [0.09, 6.65, 24.01], [0.1, 4.45, 22.79], [0.08, 2.69, 35.83], [1.98, 3.72, 34.52], [1.98, 1.58, 33.23], [0.08, 2.57, 30.53], [1.98, 3.61, 29.22], [1.98, 1.48, 27.91], [0.07, 2.45, 25.49], [1.99, 3.49, 24.2], [1.96, 1.42, 22.84], [1.98, 18.52, 35.83], [0.08, 0.56, 34.52], [0.08, 17.42, 33.23], [1.98, 18.41, 30.53], [0.08, 0.44, 29.22], [0.08, 17.31, 27.91], [1.96, 18.25, 25.26], [0.06, 0.3, 24.0], [3.79, 17.1, 22.28]], "relaxed_positions_A": [[0.0, 1.9, 7.37], [1.91, 19.0, 7.37], [0.0, 0.0, 9.09], [1.9, 1.9, 9.15], [0.0, 1.9, 11.08], [1.9, 0.0, 11.08], [0.0, 0.0, 12.95], [1.9, 1.9, 12.95], [0.0, 1.9, 14.85], [1.9, 0.0, 14.85], [-0.0, 19.0, 16.67], [1.9, 1.89, 16.74], [-0.0, 1.89, 18.66], [1.89, 19.0, 18.68], [-0.0, 0.07, 20.45], [1.89, 1.91, 20.51], [0.0, 5.7, 7.37], [1.91, 3.8, 7.37], [0.0, 3.8, 9.09], [1.9, 5.7, 9.15], [0.0, 5.7, 11.08], [1.9, 3.8, 11.08], [0.0, 3.8, 12.95], [1.9, 5.7, 12.95], [0.0, 5.7, 14.85], [1.9, 3.8, 14.85], [-0.0, 3.8, 16.68], [1.9, 5.7, 16.75], [3.79, 5.7, 18.67], [1.89, 3.8, 18.65], [0.0, 3.81, 20.48], [1.9, 5.67, 20.5], [0.0, 9.5, 7.37], [1.91, 7.6, 7.37], [0.0, 7.6, 9.09], [1.9, 9.5, 9.15], [0.0, 9.5, 11.08], [1.9, 7.6, 11.08], [0.0, 7.6, 12.95], [1.9, 9.5, 12.95], [0.0, 9.5, 14.85], [1.9, 7.6, 14.85], [-0.0, 7.6, 16.68], [1.9, 9.51, 16.76], [3.79, 9.49, 18.71], [1.89, 7.61, 18.65], [-0.01, 7.57, 20.44], [1.89, 9.49, 20.55], [0.0, 13.3, 7.37], [1.91, 11.4, 7.37], [0.0, 11.4, 9.09], [1.9, 13.3, 9.15], [0.0, 13.3, 11.08], [1.9, 11.4, 11.08], [0.0, 11.4, 12.95], [1.9, 13.3, 12.95], [0.0, 13.3, 14.85], [1.9, 11.4, 14.85], [-0.0, 11.4, 16.69], [1.9, 13.3, 16.75], [0.0, 13.31, 18.68], [1.9, 11.4, 18.7], [-0.0, 11.41, 20.47], [1.91, 13.31, 20.58], [0.0, 17.1, 7.37], [1.91, 15.2, 7.37], [0.0, 15.2, 9.09], [1.9, 17.1, 9.15], [0.0, 17.1, 11.08], [1.9, 15.2, 11.08], [0.0, 15.2, 12.95], [1.9, 17.1, 12.95], [0.0, 17.1, 14.85], [1.9, 15.2, 14.85], [0.0, 15.19, 16.67], [1.89, 17.09, 16.75], [3.79, 17.12, 18.69], [1.9, 15.2, 18.7], [0.0, 15.16, 20.4], [1.89, 17.12, 20.54], [0.14, 15.29, 35.87], [2.04, 16.32, 34.56], [2.04, 14.19, 33.27], [0.14, 15.18, 30.57], [2.04, 16.21, 29.26], [2.04, 14.08, 27.96], [0.22, 15.11, 25.49], [2.1, 16.03, 24.27], [2.03, 13.88, 22.91], [2.04, 12.12, 35.87], [0.14, 13.16, 34.56], [0.14, 11.02, 33.27], [2.04, 12.01, 30.57], [0.14, 13.04, 29.26], [0.14, 10.91, 27.96], [2.04, 11.87, 25.56], [0.14, 12.91, 24.29], [0.11, 10.88, 22.83], [0.14, 8.96, 35.87], [2.04, 9.99, 34.56], [2.04, 7.85, 33.27], [0.14, 8.84, 30.57], [2.04, 9.88, 29.26], [2.04, 7.74, 27.96], [0.11, 8.72, 25.29], [2.01, 9.79, 24.05], [1.86, 7.56, 22.22], [2.04, 5.79, 35.87], [0.14, 6.82, 34.56], [0.14, 4.69, 33.27], [2.04, 5.68, 30.57], [0.14, 6.71, 29.26], [0.14, 4.58, 27.96], [2.13, 5.65, 25.42], [0.19, 6.57, 24.15], [0.16, 4.44, 22.85], [0.14, 2.63, 35.87], [2.04, 3.66, 34.56], [2.04, 1.52, 33.27], [0.14, 2.51, 30.57], [2.04, 3.54, 29.26], [2.04, 1.41, 27.96], [0.13, 2.35, 25.48], [2.05, 3.45, 24.24], [2.0, 1.43, 22.81], [2.04, 18.46, 35.87], [0.14, 0.49, 34.56], [0.14, 17.35, 33.27], [2.04, 18.34, 30.57], [0.14, 0.38, 29.26], [0.14, 17.24, 27.96], [2.01, 18.24, 25.27], [0.11, 0.28, 23.97], [3.75, 17.09, 22.21]], "largest_force_eV_per_A": 0.062}, "notes_on_the_results": {"warnings": ["PtSe₂ has few states at its Fermi level, which its faces, strain or doping can therefore move, and it's calculated without spin–orbit coupling. On this k-mesh its slab shows a gap of 0.33 eV, within which that level is unsure, and the standard errors allow half of it.", "The calculated cell of PtSe₂ differs in shape from its measured one by over 5%, so the fit and the strains may not be the real crystal's."]}, "run_times": ["structure search with the learned potential PET-MAD and D3 (134 atoms): 246 s on 16 vCPUs (AMD EPYC).", "r²SCAN+rVV10 relaxation of a slab in our DFT code, 5 runs (54 to 134 atoms): 74 to 687 s each on 16 vCPUs (AMD EPYC).", "r²SCAN+rVV10 single point of a slab in our DFT code, 2 runs (134 atoms): 244 to 253 s each on 60 vCPUs (AMD EPYC).", "r²SCAN+rVV10 single point of a slab in our DFT code, 3 runs (54 to 80 atoms): 51 to 224 s each on 16 vCPUs (AMD EPYC, Intel Xeon)."]}